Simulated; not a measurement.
{"formula": "La3AlSn3", "space_group": "C2/m", "property": "plasma frequency and Fermi velocity", "method": {"name": "r²SCAN", "program": "The DFT code and BoltzTraP2 26.3.1", "known_error": "In our tests on 28 metals, its plasma frequencies missed the measured ones by 13% in the median and were mostly too high, most of all in the magnets Fe and FeSn, at 1.7 and 2.6 times the measured."}, "notes": ["BoltzTraP2 interpolated the bands from 1009 irreducible k-points. The sums over the Fermi surface are at 300 K, without spin–orbit coupling. The plasma frequency is Drude's, unscreened. All electrons are taken to have one mean free path λ, which isn't calculated. Correlations that make electrons heavier are left out.", "These are the figures of the magnetic order that is given, and can change much with that order."], "caution": "The crystal's structure or ground state is in some doubt; see the notes after the results.", "structure": {"cell": {"a": 12.01, "b": 4.692, "c": 15.531, "beta": 108.59}, "sites": [["La", "4i", 0.0148, 0, 0.3828], ["La", "4i", 0.1033, 0, 0.9215], ["La", "4i", 0.2346, 0, 0.2311], ["Al", "4i", 0.2739, 0, 0.6187], ["Sn", "4i", 0.3471, 0, 0.4553], ["Sn", "4i", 0.3793, 0, 0.9237], ["Sn", "4i", 0.4849, 0, 0.7686]], "relaxed_in": "r²SCAN", "starting_structure": "a calculated one from the Alexandria database"}, "values": {"plasma_frequency_eV": 1.72, "rms_fermi_velocity_1e5_m_per_s": 2.14, "resistivity_times_mean_free_path_1e-16_ohm_m2": 39.1, "lowest_plasma_frequency_eV": 1.4, "highest_plasma_frequency_eV": 1.96, "resistivity_times_mean_free_path_along_best_axis_1e-16_ohm_m2": 30.5, "resistivity_times_mean_free_path_along_worst_axis_1e-16_ohm_m2": 54.7, "spin_polarisation_of_current_percent": -1}, "ground_state": {"method": "r²SCAN", "program": "dft", "energy_above_hull_meV_per_atom": 28, "magnetic_order": "ferromagnetic"}, "notes_on_the_results": {"notes": ["The plasma frequency is 1.96 eV at 9° from the normal to the ab plane, 1.75 along b and 1.40 at 9° from a, with a root mean square of 1.72.", "The resistivity times λ is 30.5 × 10⁻¹⁶ Ω m² at 8° from the normal to the ab plane, 39.0 along b and 54.7 at 8° from a, with a harmonic mean of 39.1.", "The mean plasma frequency is 1.21 eV for the majority spin and 1.22 eV for the minority spin, which add in squares. In these sums the two spins have 0.37 and 0.36 states per eV and atom, with root-mean-square velocities of 2.11 and 2.17 × 10⁵ m/s. With one relaxation time, the current's spin polarisation is 1%, in favour of the minority spin.", "The remaining notes are on the crystal's structure and ground state.", "DFT often gives a metal weak moments that the real one lacks, so this one's may not be real."]}, "run_times": {"this_property": ["r²SCAN single point with band energies, 8 runs (14 atoms, 288 k-points, spin-polarised): from 92 s (bands at 58 k-points) to 2.6 min (bands at 431 k-points) on 16 vCPUs (AMD EPYC), summing to 17 min.", "BoltzTraP2, band interpolation and Boltzmann transport, 4 runs (14 atoms, 14 bands): from 3 s (58 irreducible k-points) to 7 s (1,009 irreducible k-points) on 4 vCPUs (AMD EPYC), summing to 17 s.", "Together these used 4.6 vCPU-hours."]}}